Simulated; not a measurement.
{"formula": "InS", "space_group": "P6_3/mmc", "property": "Seebeck coefficient against doping and temperature", "of": {"carriers": "electrons"}, "method": {"name": "Boltzmann equation at a constant relaxation time, on r²SCAN's bands with spin–orbit coupling and without rVV10", "program": "The DFT code and BoltzTraP2 26.3.1", "known_error": "In our only tests with gaps over 1 eV in r²SCAN, on three oxides and TiCoSb, whose gaps reach 2.2 eV, it fell short of all 14 measured coefficients, typically by a third. Our checks add no k-points between the lines that a note describes, so a value can occasionally be off by several times what they show, above all where many bands cross near an edge, as in a supercell."}, "notes": ["Each mass is that of one parabolic band with as many electrons and the same conductivity or Seebeck coefficient.", "The values without an axis are for grains of all orientations side by side.", "While one sign of carrier conducts, the coefficient depends on how the relaxation time changes with energy, and not on its length. The second set of values has scattering in proportion to the density of states, which in doped crystals missed measurements by more, nearly always falling short, and sometimes had the wrong sign.", "Doping only moves the Fermi level in the static crystal's bands, which is crude at 10²¹ per cm³. Phonon drag and polarons are left out, and whether the crystal can be so doped or so heated isn't calculated.", "The remaining notes are on the crystal's structure and ground state.", "The gap in r²SCAN+rVV10 is typically 20 to 30% too narrow, by our tests."], "caution": "Some of these results are doubtful; see the notes after them.", "structure": {"cell": {"a": 3.869, "c": 16.309}, "sites": [["In", "4f", "1/3", "2/3", 0.1645], ["S", "4f", "1/3", "2/3", 0.5928]], "relaxed_in": "r²SCAN+rVV10", "starting_structure": "a guess, made by putting other elements into another crystal's structure, and relaxing or resizing it with learned potentials"}, "values": {"net_doping_per_cm3": [1e+18, 1e+19, 1e+20, 1e+21], "seebeck_coefficient_microvolt_per_K": {"300 K": [-279, -111, -30, null], "600 K": [-371, -185, -71, null], "900 K": [-435, -246, -120, null]}, "seebeck_coefficient_with_scattering_by_density_of_states_microvolt_per_K": {"300 K": [-232, -73, -7, null], "600 K": [-316, -134, -12, null], "900 K": [-367, -177, -27, null]}, "seebeck_coefficient_by_axis_microvolt_per_K": {"a": {"300 K": [-280, -112, -32, null], "600 K": [-373, -188, -73, null], "900 K": [-439, -249, -124, null]}, "c": {"300 K": [-277, -108, -28, null], "600 K": [-367, -181, -67, null], "900 K": [-429, -239, -112, null]}}, "conductivity_over_relaxation_time_1e18_per_ohm_m_s": {"300 K": [0.15, 1.4, 10, null], "600 K": [0.13, 1.3, 10, null], "900 K": [0.12, 1.2, 9.3, null]}, "conductivity_over_relaxation_time_by_axis_1e18_per_ohm_m_s": {"a": {"300 K": [0.13, 1.3, 9.9, null], "600 K": [0.12, 1.2, 9.6, null], "900 K": [0.11, 1.1, 9.0, null]}, "c": {"300 K": [0.17, 1.6, 11, null], "600 K": [0.16, 1.5, 11, null], "900 K": [0.14, 1.3, 10, null]}}, "undoped_seebeck_coefficient_microvolt_per_K": {"600 K": -436, "900 K": -302}, "undoped_seebeck_coefficient_with_scattering_by_density_of_states_microvolt_per_K": {"600 K": -1027, "900 K": -693}, "undoped_seebeck_coefficient_by_axis_microvolt_per_K": {"a": {"600 K": -916, "900 K": -617}, "c": {"600 K": 11, "900 K": 13}}, "undoped_conductivity_over_relaxation_time_1e18_per_ohm_m_s": {"600 K": 1.6e-05, "900 K": 0.0017}, "undoped_conductivity_over_relaxation_time_by_axis_1e18_per_ohm_m_s": {"a": {"600 K": 1.1e-05, "900 K": 0.0013}, "c": {"600 K": 2.4e-05, "900 K": 0.0026}}, "undoped_carriers_of_each_sign_per_cm3": {"600 K": 83000000000000.0, "900 K": 1e+16}, "fermi_level_above_the_conduction_band_bottom_eV": {"300 K": [-0.01, 0.08, 0.35, null], "600 K": [-0.09, 0.05, 0.33, null], "900 K": [-0.19, 0.0, 0.29, null]}, "conductivity_mass_in_electron_masses": {"300 K": [0.19, 0.21, 0.27, null], "600 K": [0.21, 0.22, 0.28, null], "900 K": [0.23, 0.24, 0.3, null]}, "seebeck_mass_in_electron_masses": {"300 K": [0.18, 0.19, 0.22, null], "600 K": [0.19, 0.2, 0.26, null], "900 K": [0.21, 0.22, 0.32, null]}, "highest_power_factor_over_relaxation_time_1e10_W_per_m_K2_s": {"300 K": null, "600 K": 13, "900 K": 30}, "doping_at_that_power_factor_per_cm3": {"300 K": null, "600 K": 3e+20, "900 K": 4e+20}, "seebeck_coefficient_at_that_power_factor_microvolt_per_K": {"300 K": null, "600 K": -78, "900 K": -110}, "with_a_coefficient_of_at_least_100_microvolt_per_K": {"highest_power_factor_over_relaxation_time_1e10_W_per_m_K2_s": {"300 K": 1.7, "600 K": 4.7}, "doping_at_that_power_factor_per_cm3": {"300 K": 7e+18, "600 K": 2e+19}, "seebeck_coefficient_at_that_power_factor_microvolt_per_K": {"300 K": -137, "600 K": -131}}, "gap_of_these_bands_eV": 1.28}, "ground_state": {"method": "r²SCAN+rVV10", "program": "dft", "energy_above_hull_meV_per_atom": 13, "magnetic_order": "none"}, "notes_on_the_results": {"notes": ["The bands have a gap of 1.28 eV, against a gap of 1.28 eV without spin–orbit coupling.", "The sums count the calculated bands' states within 1.2 eV of the band edges, with BoltzTraP2's limit on the Fermi function's argument (fd._FD_XMAX) set to 60. For the second set, our script finds the mean squared velocity at each energy in bins of 0.005 meV, on up to eight randomly shifted k-meshes.", "BoltzTraP2 interpolated the bands from 166 k-points that symmetry leaves distinct, and misses further points near the edges by about 1 meV. The crystal's lattice planes lie up to 16.3 Å apart, so each k-point near a band edge was put on a line of 12 across the zone, at right angles to those planes. As a check, the sums were repeated with lines of half as many, and with a Fourier series that is smoother from one line to the next, each time with other random shifts. That changes the given tables of Seebeck coefficients and conductivities by 3% or less, with a coefficient's size taken as at least 86 μV/K and at most 500. Any that it changes by over 5%, or doesn't give, is null, as is an axis's coefficient wherever its conductivity is. So is any mass or power factor that rests on one, or itself changes by over 10%, or whose best doping isn't settled.", "The undoped values hang on the gap, and the coefficient above all on the assumption that electrons and holes have the same relaxation time. At 600 and 900 K they hold only for a perfect crystal, since a real one's defects can outnumber so few carriers. At 300 K so few carriers cross the gap that they aren't given.", "A null Seebeck coefficient at one doping is where the Fermi level would lie over 0.5 eV beyond the gap, which wasn't calculated.", "The highest power factor is sought among the dopings of 10¹⁷ to 10²¹ per cm³ that give the coefficient the carriers' own sign, and leave the Fermi level within 0.5 eV of the gap. At 600 and 900 K it is still rising at one of those limits. At 600 K its coefficient is under 100 μV/K in size, so the carriers' own conduction of heat would leave a poor thermoelectric.", "The remaining notes are on the crystal's structure and ground state.", "The crystal lies 13 meV per atom above another structure of this formula, a measured one (COD 1540925) in space group Pnnm."]}, "run_times": {"this_property": ["r²SCAN single point, 2 runs (8 atoms): 7 s (72 k-points) and 11 s (300 k-points) on 4 vCPUs (AMD EPYC).", "r²SCAN single point with band energies, 2 runs (8 atoms, 72 k-points): 6 s (bands at 3 k-points) and 12 s (bands at 56 k-points) on 4 vCPUs (AMD EPYC).", "r²SCAN+SOC single point with band energies, 3 runs (8 atoms, 72 k-points): from 8 s (bands at 28 k-points) to 14 s (bands at 23 k-points) on 16 vCPUs, summing to 36 s.", "r²SCAN+SOC single point with band energies (8 atoms, 72 k-points, bands at 103 k-points): 39 s on 4 vCPUs (Intel Xeon).", "BoltzTraP2, band interpolation and Boltzmann transport, 3 runs (8 atoms, 5 bands): from 7 s (166 irreducible k-points) to 10 s (136 irreducible k-points) on 4 vCPUs (AMD EPYC), summing to 24 s.", "Together these used 16 vCPU-minutes."]}}